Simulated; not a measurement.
{"formula": "Ag2GeF6", "space_group": "P2_1/c", "property": "effective masses", "method": {"name": "r²SCAN without spin–orbit coupling or phonons, as the bare bands' conductivity masses, averaged over each edge's carriers at 300 K", "program": "The DFT code and BoltzTraP2 26.3.1", "known_error": "We have no test on bands as narrow as its holes', whose masses depend strongly on the functional, and whose real carriers often hop as small polarons, while in our tests the electrons' masses of 12 semiconductors were 8% off HSE06's."}, "notes": ["A carrier's mass is the harmonic mean over directions.", "The distance to the next band is the least at one k-point, among the states within 0.1 eV of the edge.", "Coordinates of k are in the reciprocal axes of the conventional cell.", "The remaining notes are on the crystal's structure and ground state.", "r²SCAN puts Cu's and Ag's filled d levels too high, so such a compound's gap is typically 1 to 2 eV too narrow, and can close."], "caution": "The crystal's structure or ground state is in some doubt; see the notes after the results.", "values": {"electron_mass_mₑ": 0.5, "electron_masses_by_direction_mₑ": {"at 16° from the normal to the bc plane": 0.53, "across that direction": 0.48}, "electron_density_of_states_mass_mₑ": 0.49, "effective_density_of_conduction_states_at_300_K_per_cm3": 8.7e+18, "conduction_bottom_at": "Γ", "distance_to_the_next_conduction_band_eV": 2.59, "hole_mass_mₑ": 11, "hole_masses_by_direction_mₑ": {"at 8° from the normal to the ab plane": 6.0, "along b": 14, "at 8° from a": 40}, "hole_density_of_states_mass_mₑ": 15, "effective_density_of_valence_states_at_300_K_per_cm3": 1.4e+21, "valence_top_at": "near k = (0.27, 0, −0.2)", "distance_to_the_next_valence_band_eV": 0.0}, "structure": {"cell": {"a": 5.421, "b": 7.122, "c": 7.275, "beta": 121.33}, "sites": [["Ag", "4e", 0.2906, 0.061, 0.6703], ["Ge", "2a", 0, 0, 0], ["F", "4e", 0.2015, 0.716, 0.5627], ["F", "4e", 0.1409, 0.0374, 0.2821], ["F", "4e", 0.308, 0.1254, 1.0257]], "relaxed_in": "r²SCAN", "starting_structure": "a calculated one from the Alexandria database"}, "ground_state": {"method": "r²SCAN", "program": "dft", "energy_above_hull_meV_per_atom": 0, "magnetic_order": "none"}, "notes_on_the_results": {"notes": ["The valence band comes within 0.02 eV of its top at Γ too.", "The remaining notes are on the crystal's structure and ground state.", "The crystal's relaxation moved far from the starting structure."]}, "run_times": {"this_property": ["r²SCAN single point with band energies, 5 runs (18 atoms, 40 k-points): from 10 s (bands at 73 k-points) to 34 s (bands at 320 k-points) on 16 vCPUs (AMD EPYC), summing to 91 s.", "r²SCAN single point with band energies (18 atoms, 40 k-points, bands at 1 k-point): 10 s on 4 vCPUs (AMD EPYC).", "BoltzTraP2, band interpolation and Boltzmann transport (18 atoms, 14 bands, 489 irreducible k-points): 11 s on 4 vCPUs (AMD EPYC).", "Together these used 26 vCPU-minutes."]}}